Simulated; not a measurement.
{"formula": "Ta3Se2", "space_group": "Aem2", "property": "barrier to an ion's migration", "of": {"ion": "Se", "charge": -2, "mechanism": "vacancy", "path": "the easiest that leads in all three directions"}, "method": {"name": "r²SCAN+rVV10 in a supercell, on paths from nudged elastic bands in the learned potential PET-MAD", "program": "The DFT code, with UPET 0.3.1 and ASE 3.30 for the paths", "known_error": "For doubly charged ions in crystals without moments we have compared only four barriers with measurements, which plain r²SCAN missed by 0.1 to 0.3 eV, three of them too low; the highest of those barriers is about 2.7 eV."}, "notes": ["The barrier is the least energy, above the lowest form of one isolated vacancy, at which the hops that were found join into one network in three directions. The energy to make the vacancy, its binding to other defects, and zero-point motion are left out.", "The potential's own figures come from structures that the learned potential PET-MAD relaxed and DFT didn't. The potential was trained on r²SCAN, and has no notion of charge.", "An element's sites are numbered in the order in which the structure lists them.", "The search follows a limited number of forms and hops, and can miss a lower path.", "Fixed settings of the search for hops, unless a run says otherwise: BFGS relaxes the defect's forms to 0.015 eV/Å or for 150 steps, whichever comes first. Each hop is first relaxed halfway along, in up to 5 of the roomiest ways past the atoms in between. Only hops that may bear on a barrier, and a few more, get a band, by one of those ways. Another way gets one only if its middle lies below that band's top, so a lower way can be missed. A band starts with 5 to 9 images between its ends, and has springs of 1 eV/Å² and the improved tangent. FIRE moves it to 0.3 eV/Å or for 25 steps, and then, with its top image climbing and looser limits for the others, to 0.04 eV/Å or for 80 steps. A band that passes a resting place is split there. A top image that hasn't settled is then moved on its own, by BFGS. A hop is given up if its ends relax to other places, if over 0.12 eV/Å is left on its top image, or if an atom jumps over 2.2 Å between images. In a larger cell BFGS relaxes each form and saddle to 0.01 eV/Å or for 110 steps, with a saddle kept from moving along its unstable mode, or along its band if none is found. It counts as lost there if its fastest atom's distance to one of its 4 nearest neighbours changes by over 0.3 Å. Any band still running 120 minutes into the search is stopped, and so is any relaxation at 180 minutes.", "Fixed settings of the denser bands in PET-MAD: up to 12 hops that still have no saddle, and may decide the easiest path or the barrier that was asked for, get such bands from two starts, and keep the lower. Those have 7 to 35 images between their ends, whatever number the run has set, and springs of 5 eV/Å². FIRE moves them whole for up to 250 steps, and only then do their top images climb, by BFGS. They are given up 220 minutes into the search, and in this potential the search's other two limits on time are 180 minutes longer than usual.", "Fixed settings of DFT's correction of a hop: it takes up to 10 quasi-Newton steps, which start from the potential's force constants and move no atom over 0.2 Å. They end once the next is predicted to change the energy by under 0.02 eV, or 0.06 after the last that is allowed, and that change is added. A saddle whose first forces reach 0.15 eV/Å (rms) is also tested by a step off it, if any step is left.", "The values leave out spin–orbit coupling.", "The remaining notes are on the crystal's structure and ground state.", "The ground state's band edges weren't searched for again with spin–orbit coupling, so its gap with that may be too wide. The ground state's two gaps alone don't show whether spin–orbit coupling has inverted the bands."], "caution": "Some of these results are doubtful; see the notes after them.", "values": {"barrier_in_all_three_directions_eV": 3.4, "hops_calculated_in_DFT": [{"between": "Se2 and Se2", "length_Å": 4.83, "direction": "along b", "saddle_above_the_lowest_form_eV": 3.4}], "energy_above_the_lowest_form_eV": {"Se1": 0.0, "Se2": 0.12}, "neighbours_of_the_moving_ion": {"at_the_limiting_saddle": "4 Ta at 2.41 to 2.64 Å, 1 more Ta at 2.83 Å and 2 Se at 3.14 to 3.59 Å", "nearest_other_atom_there": "Ta at 3.42 Å", "nearest_Ta_there_had_they_not_moved": "1.88 to 2.61 Å", "nearest_Ta_when_it_is_on_its_lattice_site": "4 at 2.54 to 2.68 Å"}, "by_the_learned_potential_alone": {"barrier_in_all_three_directions_without_size_correction_eV": 2.68, "energies_along_the_limiting_hop_without_size_correction_eV": [0.11, 0.67, 1.99, 2.64, 2.67, 2.68, 2.68, 2.65, 1.97, 0.66, 0.14], "limiting_hop_bows_by_Å": 1.0}}, "structure": {"cell": {"a": 7.687, "b": 18.006, "c": 5.716}, "sites": [["Ta", "4c", 0.004, 0.25, 0], ["Ta", "4c", 0.337, 0.25, 0.264], ["Ta", "8d", 0.1008, 0.1157, 0.2526], ["Ta", "8d", 0.2738, 0.172, 0.7477], ["Se", "8d", 0.1741, 0.0423, 0.876], ["Se", "8d", 0.4182, 0.1159, 0.3782]], "relaxed_in": "r²SCAN+rVV10", "starting_structure": "a guess, made by putting other elements into another crystal's structure, and relaxing or resizing it with learned potentials"}, "ground_state": {"method": "r²SCAN+rVV10", "program": "dft", "energy_above_hull_meV_per_atom": 0, "magnetic_order": "none"}, "notes_on_the_results": {"notes": ["The supercell has 80 atoms and repeats every 9.6 Å, with the crystal's lattice held. The vacancy is made by removing Se²⁻, against a uniform background charge, so no polaron goes with it. The crystal's gap is too narrow to tell whether the vacancy keeps that charge, or passes some of it to the bands.", "As the potential relaxes it in this supercell, without DFT, the vacancy is lowest at Se1. It is 0.11 eV higher at Se2.", "The path also needs 3 other kinds of hop, with lower saddles, which this calculation left to the potential.", "The barrier isn't corrected for the strain between the defect and its periodic copies, which is often worth 0.1 eV. The potential's correction, from a cell of 320 atoms (19.2 Å), wasn't applied, since its energies shift there against each other by up to 0.27 eV, which for an anion's vacancy may come from a change of its charge in the potential, and not from strain. With the larger cell's energies, the potential's own barrier would go from 2.68 to 2.41 eV. No elastic band was run there, and its forms and saddles were only relaxed again, so one of them may have turned into another. By a sum over point charges, the charge's interaction with its copies makes the barrier too low by about 0.6 eV divided by the static permittivity, which wasn't calculated.", "On the potential's vacancy and saddle, r²SCAN+rVV10 found forces of 0.24 eV/Å (rms). Relaxing them in r²SCAN+rVV10 moved atoms by up to 0.38 Å. That took 1 step for the vacancy and 4 steps for the saddle.", "Of 17 candidate hops, the potential has a finished band for 9. With no correction for the cell's size, it has the limiting hop's top at 2.68 eV. The lowest hops that this calculation left to the potential are one from Se1 to Se1, of 3.08 Å in the ab plane, with its top at 0.51 eV; one from Se2 to Se2, of 3.12 Å in the ac plane, at 0.51 eV; one from Se1 to Se1, of 3.24 Å in the bc plane, at 1.44 eV. Those with no finished band include one from Se2 to Se2, of 4.36 Å in the ab plane, whose roughly relaxed middle lies at 3.94 eV.", "No barrier is given for the easiest path, since DFT didn't settle the saddle in 10 steps from the learned potential's structure.", "In the supercell the potential has 0.51 eV for the saddle that limits its own easiest path, and on the same structures, with no atom moved, a second potential, PET-OMat, has 0.73 eV.", "The remaining notes are on the crystal's structure and ground state.", "The crystal's relaxation moved far from the starting structure.", "The crystal's strongest bonds, judged by their lengths, formed layers before its relaxation, and now form a three-dimensional network.", "In r²SCAN+rVV10, a gap as narrow as this crystal's is often half the real one, or less."]}, "run_times": {"this_property": ["The learned potential PET-MAD, relaxations and nudged elastic bands for a vacancy's hops, then single points of the smaller cell in PET-OMat (79 atoms, at least 9 paths, minima and saddles relaxed again with 319 atoms): 8.4 min on 16 vCPUs (AMD EPYC).", "The learned potential PET-MAD, finite-difference Hessian to precondition DFT's steps, 3 runs (79 atoms): 1.8 to 1.9 min each on 4 vCPUs (AMD EPYC), summing to 5.6 min.", "r²SCAN+rVV10 single point, 11 runs (79 atoms, 4 k-points, charged cell): 21 to 38 s each on 16 vCPUs (AMD EPYC), summing to 5.0 min.", "Together these used 4.0 vCPU-hours."]}}